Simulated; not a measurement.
{"formula": "CaLaIn2", "space_group": "Fm-3m", "property": "optical response and colour of a metal", "method": {"name": "r²SCAN", "program": "dft", "known_error": "In our tests on 21 metals, its reflectance near 633 nm missed the measured one by 4 percentage points in the median, but by 19 to 28 in copper, TiN and AuAl₂, and in an earlier test by 38 in VN."}, "notes": ["The spectrum is that of independent particles, without local fields or spin–orbit coupling. The free electrons' damping isn't calculated, but taken as 0.1 eV. The transitions between bands are smeared by 0.1 eV, and their lifetimes, which would smooth peaks and dips, are left out.", "A reflectance is a flat surface's at normal incidence, and the colour is that of its mirror reflection in daylight. They and ε are means over polarisations. The film is free-standing and has that mean ε, and the sunlight is AM1.5G. The sphere is far smaller than the wavelength, and a value for a range is a mean over photon energy.", "r²SCAN misplaces the f levels of La, so the transitions from or to them are unreliable.", "The lowest plasmon is taken as the first energy at which ε₁ rises through zero with an ε₂ under 2, or under 5 if that zero is sharp. The strongest peak of energy loss can lie far higher. Over 8 eV ε₁ often grazes zero, so the plasmon can be many eV wide, and another zero could have counted. Its energy hasn't been tested against measurement."], "values": {"unscreened_plasma_energy_of_free_electrons_eV": 4.69, "lowest_plasmon_eV": 10.21, "interband_onset_eV": null, "reflectance_percent": {"450 nm": 66, "550 nm": 69, "633 nm": 62, "650 nm": 61}, "permittivity_at_633_nm": {"ε1": -3.7, "ε2": 30}, "interband_ε2": {"0.5 eV": 14, "0.75 eV": 18, "1 eV": 17, "1.25 eV": 25, "1.5 eV": 22, "2 eV": 29, "3 eV": 5.9, "5 eV": 5.5}, "plasmonic_quality_−ε1/ε2_at_633_nm": 0.12, "colour_CIELAB": {"L*": 86, "a*": -4, "b*": 1, "C*": 4}, "sunlight_absorbed_by_an_opaque_piece_percent": 39, "daylight_through_a_10_nm_film_percent": 19, "absorption_of_a_small_sphere_in_water_um2_per_um3": {"400 to 700 nm": 19, "700 to 1350 nm": 5.8}, "mean_interband_ε2_from_800_to_2500_nm": 20}, "structure": {"cell": {"a": 7.81}, "sites": [["Ca", "4a", 0, 0, 0], ["La", "4b", 0.5, 0.5, 0.5], ["In", "8c", 0.25, 0.25, 0.25]], "relaxed_in": "r²SCAN", "starting_structure": "a calculated one from the Alexandria database"}, "ground_state": {"method": "r²SCAN", "program": "dft", "energy_above_hull_meV_per_atom": 7, "magnetic_order": "none"}, "notes_on_the_results": {"notes": ["The mean ε₁ first rises through zero at 1.03 eV, but with an ε₂ of 20 that is too damped to count as a plasmon. The lowest zero that is sharp, or has little loss, is the plasmon at 10.21 eV.", "Up to 8 eV, the mean ε₂ of the transitions between bands has local peaks of 29 at 1.9 eV and 6.0 at 5.4 eV. It is already over 1 at 0.3 eV, the lowest energy that is looked at, so no onset is given. A clear window, in which it stays under 1 just above the plasmon, is looked for only where the plasmon lies under 5 eV.", "Between 0.5 and 5 eV, a small sphere of it in water absorbs with its most prominent peak at 4.52 eV, where its cross-section for each volume is 112 μm² per μm³ and ε is −2.4 + 4.0i. The sphere's plasmon needs ε₁ near −3.5 and a small ε₂."]}, "run_times": {"this_property": ["r²SCAN single point with independent-particle optics (4 atoms, 8×8×8 k-mesh, 50 empty bands, k·p interpolation between the k-points): 2.1 min on 4 vCPUs (AMD EPYC)."]}}